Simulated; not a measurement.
{"formula": "Sc3Sb2Te", "space_group": "Immm", "property": "electron–phonon coupling and superconductivity", "method": {"name": "Harmonic phonons and their coupling to the electrons by linear response in PBEsol, with spin–orbit coupling, and then the isotropic Eliashberg equations, with an assumed μ* of 0.13, the conventional value (arXiv:cond-mat/9604124), which we take at the phonons' root mean square energy", "program": "dft", "known_error": "In our tests on 11 heavy superconductors it gave 0.4 to 3.4 times the measured transition temperatures, and typically 0.8 times."}, "notes": ["The mesh of phonons stands for a supercell 12 Å wide. The electrons' smearing of 0.4 eV, with which the phonons were calculated, can hide a weak charge-density wave. For the sums over the Fermi surface, the phonons and their coupling were interpolated onto a much denser mesh.", "A transition temperature of zero means that none was found down to 0.1 K.", "It's in PBEsol since we don't run r²SCAN's linear response with spin–orbit coupling."], "caution": "Some of these results are doubtful; see the notes after them.", "structure": {"cell": {"a": 4.144, "b": 5.854, "c": 12.445}, "sites": [["Sc", "2a", 0, 0, 0], ["Sc", "4i", 0, 0, 0.3267], ["Sb", "4j", 0.5, 0, 0.1648], ["Te", "2d", 0.5, 0, 0.5]], "relaxed_in": "r²SCAN+rVV10", "starting_structure": "a calculated one from the Alexandria database"}, "values": {"electron_phonon_coupling_lambda": 0.21, "lambda_by_the_element_that_moves": {"Sc": 0.12, "Sb": 0.06, "Te": 0.03}, "three_lowest_branches_share_of_lambda_percent": 18, "most_strongly_coupled_share_of_the_zone_that_gives_half_of_lambda_percent": 41, "superconducting_temperature_K": 0.0, "superconducting_temperature_at_other_mu_star_K": {"0.10": 0, "0.16": 0}, "superconducting_temperature_anisotropic_K": 0.0, "sommerfeld_coefficient_with_phonon_enhancement_mJ_per_K2_per_mol_of_formula_units": 6.3, "states_of_both_spins_at_fermi_level_per_eV_per_atom": 0.37, "plasma_energy_eV": 3.8, "root_mean_square_fermi_speed_1e6_m_per_s": 0.6, "coupling_weighted_logarithmic_mean_phonon_energy_meV": 17, "coupling_weighted_root_mean_square_phonon_energy_meV": 20, "lambda_times_mean_square_phonon_energy_meV2": 85, "phonon_energy_below_which_half_of_lambda_lies_meV": 22, "highest_phonon_energy_meV": 28}, "ground_state": {"method": "r²SCAN+rVV10", "program": "dft", "energy_above_hull_meV_per_atom": 14, "magnetic_order": "none"}, "notes_on_the_results": {"notes": ["The values aren't for the structure given, but for the one to which it relaxes again in PBEsol without dispersion forces or spin–orbit coupling, where its volume is 2.8% smaller.", "With an eighth of the points on the mesh for the Fermi surface, λ comes out within 1%. The full mesh's density of states is within 3% of the converged one. The phonons' own mesh wasn't refined. The phonons were calculated directly at none of the wavevectors that would double the primitive cell, so an instability there could be missed.", "The remaining notes are on the crystal's structure and ground state.", "The crystal lies 14 meV per atom above another structure of this formula, one built by analogy with a form of Sc₃P₂Te, in space group P6_3/mmc."]}, "run_times": {"this_property": ["PBEsol single point, 2 runs (6 atoms): 6 s (64 k-points) and 11 s (576 k-points) on 4 vCPUs (Intel Xeon).", "PBEsol relaxation (6 atoms, 243 k-points, 5 steps): 15 s on 4 vCPUs (Intel Xeon Platinum 8488C).", "PBEsol+SOC DFPT electron–phonon coupling with its ground state, Boltzmann resistivity and Eliashberg equations (6 atoms, 243 k-points, 9-point q-mesh, 4,608-point fine k- and q-mesh): 45 min on 60 vCPUs (AMD EPYC).", "Together these used 45 vCPU-hours."]}}